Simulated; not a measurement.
{"formula": "LaNb2O6Cl", "space_group": "Pnma", "property": "orbital make-up of the electronic states", "method": {"name": "r²SCAN, with Löwdin's projections of the states", "program": "our DFT code", "known_error": "In our tests on 61 crystals, our DFT code and VASP agreed within 0.05 eV on a centre and 1 point on a share nine times in ten, but another choice of orbitals often changes a share by 10 to 60% of itself, and typically moves a centre by 0.1 eV, or by 0.3 for an early metal's d and 0.7 for a metal's p."}, "notes": ["Our DFT code projects the states on free atoms' orbitals, made orthogonal by Löwdin's method, and our own script averages over energy, so counts and shares are approximate.", "A shell's centre is the mean energy of the middle 80% of its filled states, over all its element's atoms, and its marks are the means around their 10% and 90% points. Its count includes its share of the bonds, so a formally empty shell has one too.", "What a shell has below the lowest energy that is counted, as in the 2s bands of N, O and F, is left out, so its count can be short.", "Energies are from the valence-band top, and states are counted down to −12 eV. A shell may have gaps between its marks, so its centre is a mean and needn't be a level. Weight in a distant band can pull a mark far out, and the centre too.", "The shares of the highest filled and the lowest empty state are means over any states that are degenerate with them. Those within 0.3 eV can differ, since a flatter band nearby can outweigh that state.", "The rest of the states lies in shells that aren't named, such as most elements' outer s, or in no orbital, as between the atoms. Most metals' empty p shells aren't projected on, so their neighbours' counts and shares take in part of that weight.", "The d shell of La is wide enough to take in part of the neighbours' states, so its weight in the filled states can be too high.", "The f shell of La is empty in the free atom, so its count is mixed in from other states, and its weight in the filled states depends much on the projection.", "The remaining notes are on the crystal's structure and ground state.", "In a wide-gap oxide of Ti, V, Nb, Ta, Mo or W, the gap in r²SCAN is typically 0 to 15% below the measured edge of absorption, by our tests."], "values": {"filled_shells": {"La 5d": {"electrons_per_atom": 1.1, "centre_eV": -2.36, "lower_mark_eV": -4.2, "upper_mark_eV": -0.8}, "La 4f": {"electrons_per_atom": 0.2, "centre_eV": -1.51, "lower_mark_eV": -3.3, "upper_mark_eV": -0.4}, "Nb 4d": {"electrons_per_atom": 2.5, "centre_eV": -3.47, "lower_mark_eV": -4.8, "upper_mark_eV": -1.7}, "O 2p": {"electrons_per_atom": 4.8, "centre_eV": -2.11, "lower_mark_eV": -4.3, "upper_mark_eV": -0.5}, "Cl 3p": {"electrons_per_atom": 5.4, "centre_eV": -0.96, "lower_mark_eV": -2.5, "upper_mark_eV": -0.2}}, "shares_within_0.3_eV_of_the_valence_band_top_percent": {"O 2p": 62, "Cl 3p": 34, "La 5d": 1, "Nb 4d": 1, "La 4f": 1, "the rest": 1}, "shares_within_0.3_eV_of_the_conduction_band_bottom_percent": {"Nb 4d": 82, "O 2p": 13, "La 5d": 2, "La 4f": 1, "the rest": 2}, "shares_of_the_highest_filled_state_percent": {"Cl 3p": 56, "O 2p": 43, "the rest": 1}, "shares_of_the_lowest_empty_state_percent": {"Nb 4d": 87, "O 2p": 8, "La 5d": 3, "the rest": 2}}, "structure": {"cell": {"a": 9.814, "b": 7.314, "c": 8.386}, "sites": [["La", "4c", 0.179, 0.25, 0.31], ["Nb", "4a", 0, 0, 0], ["Nb", "4c", 0.2627, 0.25, 0.7661], ["O", "4c", 0.1685, 0.25, 0.5861], ["O", "4c", 0.4957, 0.25, 0.4203], ["O", "8d", 0.1053, 0.5561, 0.1971], ["O", "8d", 0.1726, 0.0488, 0.884], ["Cl", "4c", 0.3944, 0.25, 0.0699]], "relaxed_in": "r²SCAN", "starting_structure": "a calculated one from the Materials Project"}, "ground_state": {"method": "r²SCAN", "program": "our DFT code", "energy_above_hull_meV_per_atom": 5, "magnetic_order": "none"}, "run_times": {"this_property": ["Our DFT code, r²SCAN single point with density of states (40 atoms, 36 k-points, 336-point k-mesh for the density of states): 94 s on 16 vCPUs (AMD EPYC)."]}}